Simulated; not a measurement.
{"formula": "La2CoNi2", "space_group": "C2/m", "property": "magnetic ground state among collinear orders", "method": {"name": "r²SCAN", "program": "dft", "known_error": "On metals of V to Ni other than oxides and halides in our tests, it told rightly whether a magnet has a net moment or is an antiferromagnet in 82 of 96, made strong magnets' net moments 14% too large on average, and gave moments to 13 of 22 that have no magnetic order. Its competing phases and elements may have used any of our builds. Put on one zero, their energies agreed within 0.13 meV per atom in nine of ten, but about one magnetic run in fifty ended in another state."}, "notes": ["The moments are spins alone, and a site's is that within a sphere whose radius is about 0.4 of its atom's shortest bond.", "A label such as La1 counts that element's sites, in the structure's order.", "r²SCAN puts the magnetic metals Cr, Fe and Co too low in energy beside many of their compounds, so one that has been made can seem unstable, most of all where that element is among its competing phases.", "Plain r²SCAN's moments in the antiferromagnetic metals that we tested were about right where the measured ones are large, but 1 to 2 μB too high where those are about 2 μB or less. Plain r²SCAN also gives moments, small or large, to many metals that have no magnetic order."], "caution": "Some of these results are doubtful; see the notes after them.", "structure": {"cell": {"a": 10.718, "b": 4.048, "c": 10.62, "beta": 114.45}, "sites": [["La", "4i", 0.0968, 0, 0.3957], ["La", "4i", 0.3019, 0, 0.8606], ["Co", "4i", 0.423, 0, 0.1849], ["Ni", "4i", 0.0416, 0, 0.9108], ["Ni", "4i", 0.3938, 0, 0.388]], "relaxed_in": "r²SCAN", "starting_structure": "a calculated one from the Alexandria database"}, "values": {"magnetic_order": "antiferromagnetic", "kind_of_order_is_decided_in_this_method": true, "net_moment_μB_per_formula_unit": 0.0, "site_moments_μB": {"La1": [0.08, -0.08], "La2": [0.07, -0.07], "Co": [1.52, -1.52], "Ni1": [0.32, -0.32], "Ni2": [0.3, -0.3]}, "list_of_orders": [{"order": "the ground state's order (spins opposed in none of the Co–Co pairs at 4.05 Å, none at 4.60 Å, all at 4.87 Å and none at 6.19 Å)", "energy_meV_per_magnetic_atom": -29}, {"order": "spins opposed in none of the Co–Co pairs at 4.05 Å, all at 4.60 Å, none at 4.87 Å and none at 6.19 Å", "energy_meV_per_magnetic_atom": -27}, {"order": "spins opposed in none of the Co–Co pairs at 4.05 Å, all at 4.60 Å, all at 4.87 Å and none at 6.19 Å", "energy_meV_per_magnetic_atom": -9.4}, {"order": "spins opposed in none of the Co–Co pairs at 4.05 Å, none at 4.60 Å, all at 4.87 Å and all at 6.19 Å", "energy_meV_per_magnetic_atom": -7.2}, {"order": "parallel spins", "energy_meV_per_magnetic_atom": 0}, {"order": "spins opposed in all of the Co–Co pairs at 4.05 Å, half at 4.60 Å, all at 4.87 Å and none at 6.19 Å", "energy_meV_per_magnetic_atom": 23}]}, "ground_state": {"method": "r²SCAN", "program": "dft", "energy_above_hull_meV_per_atom": 85}, "notes_on_the_results": {"notes": ["By their coarse meshes of k-points, the list's energies can be several meV off.", "Spins are parallel out to 4.61 Å, and opposed in all of the Co–Co pairs at 4.85 Å and in all at 5.73 Å.", "This is the lowest state found from 14 collinear starts. The list's distances and energies, per Co, are from rougher runs with fewer k-points, on the structure relaxed from parallel spins. With the two compared states relaxed and with the full k-points, this state lies 31 meV per Co below parallel spins. The list leaves out further states, from +2.5 up."]}}